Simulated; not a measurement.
{"series": "Rh(EtCp)(cod)* → Rh(cyclo[CH2CH2CHCHCH2CHCHCH])(EtCp)* + H* (EtCp is ethylcyclopentadienyl, C7H9) (cod is 1,5-cyclooctadiene, C8H12) on Rh(111)", "what_changes": "the layer that covers the face", "about": "These values are gathered from the members' own records, and the series may have further members that aren't given here. A pair of members is compared in the methods that have both. The methods disagree on it if two put it in opposite orders, each by more than any stated margin, and it's otherwise too close to tell if one is within that margin. Signs are counted likewise. A percentage is null where the mean size is within the margin. Agreement between methods doesn't show that they're right.", "quantities": [{"quantity": "the top above the free molecule, in eV", "methods_and_checks": ["Plane-wave PAW DFT. rev-vdW-DF2 made the structures and vibrations, from starts that learned potentials proposed, and r²SCAN+rVV10, optB88-vdW and RPBE are single points on those structures. optB88-vdW is close kin to rev-vdW-DF2, so their agreement shows little. RPBE has no dispersion, so it binds large fragments too weakly, to the slab and to each other. A star marks what is adsorbed. Energies are electronic, with no zero-point energy unless they say so. PET-MAD ran with D3 dispersion. A covered cell keeps its whole layer, and no barrier to getting through that is counted. Against 15 barriers of small molecules on Ru, Rh, Ir and NiAl, derived from measurements (three are those of functionals that match molecular beams, one of them RPBE), the mean absolute error was 0.41 eV (46% of the mean size) in rev-vdW-DF2, 0.50 (55%) in r²SCAN+rVV10, 0.35 (39%) in optB88-vdW and 0.16 (18%) in RPBE. On average rev-vdW-DF2 put the 7 from the gas 0.56 eV (77%) too low, the 5 splittings on the surface 0.29 eV (31%) too low and the 3 recombinations 0.28 eV (22%) too high. In rev-vdW-DF2, 29 differences between them of over 0.2 eV (0.87 on average) were 58% off, and 86% had the right sign. So rev-vdW-DF2 missed our pass mark (0.2 eV and 25%, with differences under 50% off and 85% right in sign). RPBE met it. Trends between faces are barely tested. No measured case had a halogen, a precursor or a large ligand, or was on Mo or a silicide. That check is of clean faces. Among spectators only two values were checked, water's binding among O on Ru and CO's barrier to burning among O on Rh (with 0.44 of a layer, against the measured 0.5), and the mean absolute error was 0.18 eV (20% of the mean size) in rev-vdW-DF2, 0.33 (37%) in r²SCAN+rVV10, 0.18 (21%) in optB88-vdW and 0.27 (30%) in RPBE. These are too few for a pass."], "members": [{"member": "none", "rev-vdW-DF2": -0.91, "r²SCAN+rVV10": -1.31, "optB88-vdW": -0.97, "RPBE": 1.19}, {"member": "(EtCp)*, 2 in the cell, or 1.3 a nm² (EtCp is ethylcyclopentadienyl, C7H9)", "note": "Its own record lists doubts.", "rev-vdW-DF2": -0.74, "r²SCAN+rVV10": -1.1, "optB88-vdW": -0.92, "RPBE": 1.72}, {"member": "CO*, 9 in the cell, or 5.7 a nm²", "note": "Its own record lists doubts.", "rev-vdW-DF2": -1.63, "r²SCAN+rVV10": -2.13, "optB88-vdW": -1.84, "RPBE": 1.23}, {"member": "NH*, 9 in the cell, or 5.7 a nm²", "note": "Its own record lists doubts.", "rev-vdW-DF2": 0.11, "r²SCAN+rVV10": -0.31, "optB88-vdW": -0.01, "RPBE": 2.45}, {"member": "O*, 12 in the cell, or 7.6 a nm²", "note": "Its own record lists doubts. ", "rev-vdW-DF2": -0.46, "r²SCAN+rVV10": -0.8, "optB88-vdW": -0.57, "RPBE": 1.76}, {"member": "H*, 16 in the cell, or 10.2 a nm²", "note": "Its own record lists doubts.", "rev-vdW-DF2": -0.83, "r²SCAN+rVV10": -1.25, "optB88-vdW": -0.91, "RPBE": 1.31}], "agreement": {"margin": 0.05, "all methods but RPBE": {"on_each_member's_sign": {"agree": 5, "disagree": 1}, "on_each_pair's_order": {"agree": 13, "disagree": 0, "too_close_to_tell": 2}}, "all methods": {"on_each_member's_sign": {"agree": 0, "disagree": 6}, "on_each_pair's_order": {"agree": 11, "disagree": 0, "too_close_to_tell": 4}}, "r²SCAN+rVV10 against rev-vdW-DF2": {"on_each_member's_sign": {"agree": 5, "disagree": 1}, "on_each_pair's_order": {"agree": 15, "disagree": 0}, "mean_difference": -0.407, "mean_absolute_difference_as_percent_of_the_mean_size": 52.1, "mean_absolute_difference_in_changes_between_members_as_percent_of_their_mean_size": 9.9}, "optB88-vdW against rev-vdW-DF2": {"on_each_member's_sign": {"agree": 5, "disagree": 0, "too_close_to_tell": 1}, "on_each_pair's_order": {"agree": 13, "disagree": 0, "too_close_to_tell": 2}, "mean_difference": -0.127, "mean_absolute_difference_as_percent_of_the_mean_size": 16.2, "mean_absolute_difference_in_changes_between_members_as_percent_of_their_mean_size": 10.5}, "RPBE against rev-vdW-DF2": {"on_each_member's_sign": {"agree": 1, "disagree": 5}, "on_each_pair's_order": {"agree": 13, "disagree": 0, "too_close_to_tell": 2}, "mean_difference": 2.35, "mean_absolute_difference_as_percent_of_the_mean_size": 301.7, "mean_absolute_difference_in_changes_between_members_as_percent_of_their_mean_size": 48.1}}}]}